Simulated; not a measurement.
{"material": "amorphous SiO₂/largely crystalline HfO₂ with an oxide layer of 75% Ba and 25% Gd", "family": "dipole layers between amorphous silica and largely crystalline hafnia", "design": {"dopant": "Gd", "codopant": "Ba", "share": 75}, "added_cations_1e14_per_cm2": {"Ba": 5.44, "Gd": 1.81}, "method": "Learned potentials made this structure. NEP89 quenched the two films, and PET-MAD relaxed them, and then, with every mass set to 25 u, melted the middle of the stack at 5000 K, held it at 3200 K for 4.5 ps, cooled it to 1400 K in 9 ps and then to 100 K, and relaxed it. r²SCAN in VASP at 420 eV (PAW, Γ point, dipole correction) then relaxed it for up to 12 steps, towards 0.12 eV/Å. Atoms tagged 0 stayed where the potentials put them, and those tagged 2 moved as one body. A threshold shift is the vacuum step of a blank, which is the same stack with a layer of HfO₂, less this stack's. The learned potential is poor for open 4f shells, so it melted Y in place of Gd, and only the DFT relaxation tells the two apart. There Gd is trivalent, with its 4f electrons held in the core, so their levels are left out of the gap. Our DFT code has no PAW file of Eu, Gd or Yb with 4f in the core, so VASP calculated these cells. The undoped ones are our DFT code's.", "check_against_measurements": "This method missed its check: for six elements, differences between mean shifts were 0.32 V off, where 0.25 was allowed and predicting no change gives 0.44. That supports a large change's direction, and not its size. The other quantities are unchecked. No measured shift was compared for Ba. Measured with Gd alone, in other stacks: about −0.35 V from a cap of unknown dose, though +0.11 V without the gate's silicon overlayer (Caraveo-Frescas et al., Applied Physics Letters, 2012).", "limits": "There is no silicon channel, gate metal or fixed charge, and the layer was put at the interface by hand. The potentials have no explicit long-range electrostatics. PET-MAD's energies favour large dipoles more than r²SCAN's do, so it probably exaggerates differences between layers. The slab's free faces can set its gap. The melt's height is fixed by an assumed volume for each oxide, which the added thickness mostly repeats.", "note": "This is one small glass. Its step scatters from glass to glass by 0.6 to 1.2 V, depending on the layer, so only the mean of many is a prediction. A state's shares are of its weight inside VASP's PAW spheres, and another division would give other shares.", "zero_of_the_shifts": "The blank only adds HfO₂ to HfO₂, which should shift nothing, yet its vacuum step lies 0.26 ± 0.05 V from that of the stack with no layer, for an unknown cause. So the zero of these shifts is unsure by about that much, and those from the blank were mostly more negative than the measured ones.", "threshold_shift_of_all_cells_V": {"mean": -1.005, "standard_error": 0.079, "cells": 126, "mean_from_the_stack_with_no_layer": -0.74}, "r2SCAN": {"vacuum_step_hafnia_less_silica_eV": 0.768, "slab_gap_eV": 3.389, "highest_filled_state_shares": {"O": 0.92, "Si": 0.0, "Hf": 0.03, "Ba": 0.04, "Gd": 0.0}, "lowest_empty_state_shares": {"O": 0.61, "Si": 0.34, "Hf": 0.0, "Ba": 0.03, "Gd": 0.02}, "threshold_shift_V": -2.428, "largest_force_left_eV_per_angstrom": 0.062, "dopants": {"Ba": {"effective_coordination_number": 5.11, "oxygen_bond_angstrom": 2.673, "share_of_its_oxygens_on_Si": 0.5, "share_of_its_oxygens_on_Hf": 0.54}, "Gd": {"effective_coordination_number": 4.6, "oxygen_bond_angstrom": 2.251, "share_of_its_oxygens_on_Si": 0.5, "share_of_its_oxygens_on_Hf": 0.5}}, "Si_O_Si_bridges": 43, "oxygens_on_one_Si": 10, "O_O_bonds": 0}, "structure_from_the_learned_potentials": {"cell_angstrom": [10.5, 10.5, 30.0], "elements": "O O O O O O Si O O O O Si O Si O O O O O O Si Si O O O Si O O Si Si O O Si O O O Si Si O O O Si O Si O Si O O O O O Si Si Si O O Si Si O Si O Si O Si O O O Si O O O Si O Hf Hf O O Hf O Hf Hf O O Hf O O Hf O O O O O Hf Hf Hf O O O O O O Hf O Hf O O O Hf O Hf O Hf Hf Hf O O Hf O O O O O O Hf O O O O O O O O Hf O O O Hf Hf O O Hf Hf O O O O Ba Gd O O O O O Ba Ba Ba O Ba O Gd Ba", "tags": "01110010100100101010101110010100001011001011010001100111001001001101110112221122112222222111111122212222122211122111112121111222112112212122211111111111111111111", "positions_angstrom": [[5.513, 0.102, 5.782], [9.467, 0.561, 9.907], [8.391, 8.852, 11.012], [6.513, 7.028, 10.379], [1.048, 9.253, 6.545], [4.401, 6.578, 8.67], [4.316, 3.728, 9.919], [0.268, 1.223, 5.74], [5.422, 1.353, 13.364], [9.171, 1.807, 7.726], [7.974, 6.078, 5.612], [3.14, 10.445, 16.894], [6.774, 4.021, 6.591], [9.333, 6.546, 8.354], [2.119, 1.711, 11.119], [2.059, 8.61, 8.859], [5.194, 9.301, 14.022], [5.366, 3.629, 8.672], [9.167, 6.562, 9.955], [2.837, 3.448, 9.232], [5.229, 7.629, 9.598], [8.251, 4.642, 6.391], [4.088, 5.12, 10.764], [3.044, 0.252, 13.272], [5.376, 3.649, 16.677], [6.03, 10.327, 8.796], [4.247, 4.987, 6.628], [6.732, 0.228, 10.211], [10.263, 1.562, 8.879], [2.505, 8.382, 10.404], [8.074, 7.434, 7.799], [4.642, 2.486, 6.373], [9.298, 1.867, 6.106], [9.106, 3.44, 5.669], [8.357, 0.754, 12.215], [2.879, 0.58, 6.28], [4.868, 2.781, 12.806], [9.481, 1.366, 13.291], [4.71, 0.629, 8.255], [7.489, 8.835, 5.685], [1.806, 0.869, 16.774], [4.408, 0.924, 6.665], [2.048, 6.925, 10.99], [1.883, 0.486, 12.174], [7.22, 0.104, 7.742], [2.746, 5.547, 11.609], [5.75, 8.758, 8.558], [9.016, 5.047, 7.78], [2.831, 7.26, 6.724], [4.953, 2.778, 11.105], [1.885, 9.563, 11.325], [1.318, 0.357, 6.661], [1.547, 7.996, 7.451], [1.69, 3.076, 10.366], [2.956, 5.745, 13.159], [1.597, 4.383, 11.325], [7.268, 7.373, 6.366], [4.265, 6.544, 7.048], [4.137, 0.531, 15.687], [5.257, 3.793, 7.059], [1.049, 0.831, 8.198], [4.518, 0.224, 14.123], [5.643, 7.14, 6.405], [7.098, 10.354, 6.13], [3.469, 3.121, 13.462], [4.138, 8.354, 10.572], [0.276, 7.023, 7.734], [8.252, 10.455, 10.822], [8.189, 6.402, 12.308], [0.228, 2.89, 9.677], [8.124, 0.929, 5.468], [8.044, 7.262, 10.987], [0.442, 0.718, 12.853], [0.384, 1.936, 24.101], [0.385, 7.19, 24.099], [5.638, 3.089, 24.523], [9.353, 2.978, 13.108], [5.634, 3.773, 18.683], [9.139, 8.34, 24.524], [9.136, 9.775, 22.995], [0.448, 0.589, 20.42], [9.1, 9.875, 20.893], [2.13, 8.338, 24.525], [7.384, 7.192, 24.104], [7.384, 0.686, 22.515], [3.884, 0.686, 22.512], [2.135, 4.524, 23.002], [5.635, 8.34, 24.532], [9.135, 5.898, 24.473], [5.657, 4.786, 20.756], [4.309, 2.582, 19.53], [9.152, 7.192, 20.643], [5.763, 8.734, 19.18], [3.688, 7.138, 17.292], [7.526, 0.738, 20.368], [7.493, 4.777, 18.711], [7.388, 3.412, 22.708], [3.885, 5.937, 22.517], [0.388, 5.929, 22.52], [7.471, 9.974, 18.851], [0.386, 3.403, 22.71], [3.884, 7.188, 24.104], [5.632, 0.648, 24.469], [2.134, 9.773, 22.994], [5.774, 7.355, 20.723], [0.385, 8.653, 22.701], [2.138, 5.896, 24.474], [5.636, 4.529, 22.998], [3.743, 7.803, 19.287], [3.625, 0.852, 20.229], [5.359, 8.368, 17.31], [5.634, 9.777, 23.0], [9.139, 4.527, 23.001], [7.419, 6.11, 20.359], [0.284, 7.219, 18.731], [9.436, 5.513, 15.86], [0.137, 6.9, 16.569], [5.572, 10.315, 20.7], [2.133, 3.085, 24.53], [7.041, 2.314, 19.24], [3.885, 3.411, 22.713], [10.495, 10.151, 18.757], [2.178, 5.313, 20.736], [4.05, 6.166, 20.408], [0.484, 7.578, 14.775], [9.134, 0.646, 24.468], [3.886, 8.66, 22.715], [0.384, 0.679, 22.516], [9.449, 2.275, 17.48], [9.308, 1.891, 20.443], [7.384, 5.938, 22.52], [9.375, 8.591, 16.94], [9.178, 8.566, 19.068], [9.135, 3.088, 24.528], [5.633, 5.898, 24.472], [3.852, 0.065, 18.377], [7.385, 1.942, 24.097], [0.244, 5.887, 20.273], [7.384, 8.66, 22.713], [2.134, 0.643, 24.466], [3.884, 1.938, 24.098], [8.963, 3.35, 19.109], [2.142, 10.001, 20.919], [9.055, 4.677, 20.884], [4.258, 5.383, 18.519], [5.94, 3.908, 13.356], [2.82, 8.085, 14.075], [10.203, 0.32, 16.71], [2.735, 8.877, 16.618], [0.112, 4.49, 18.865], [4.635, 6.574, 15.558], [7.403, 7.478, 18.821], [1.847, 1.873, 19.941], [10.413, 5.554, 13.47], [7.938, 3.339, 15.659], [6.972, 8.022, 15.495], [9.152, 0.94, 14.798], [2.159, 3.411, 17.949], [2.058, 6.044, 16.657], [4.346, 4.597, 14.909], [7.692, 3.876, 11.387]]}, "structure_after_r2SCAN": {"cell_angstrom": [10.5, 10.5, 30.0], "elements": "O O O O O O Si O O O O Si O Si O O O O O O Si Si O O O Si O O Si Si O O Si O O O Si Si O O O Si O Si O Si O O O O O Si Si Si O O Si Si O Si O Si O Si O O O Si O O O Si O Hf Hf O O Hf O Hf Hf O O Hf O O Hf O O O O O Hf Hf Hf O O O O O O Hf O Hf O O O Hf O Hf O Hf Hf Hf O O Hf O O O O O O Hf O O O O O O O O Hf O O O Hf Hf O O Hf Hf O O O O Ba Gd O O O O O Ba Ba Ba O Ba O Gd Ba", "tags": "01110010100100101010101110010100001011001011010001100111001001001101110112221122112222222111111122212222122211122111112121111222112112212122211111111111111111111", "positions_angstrom": [[5.513, 0.102, 5.782], [9.466, 0.545, 9.876], [8.364, 8.872, 10.997], [6.505, 7.02, 10.361], [1.048, 9.253, 6.545], [4.401, 6.578, 8.67], [4.307, 3.737, 9.916], [0.268, 1.223, 5.74], [5.437, 1.417, 13.303], [9.171, 1.807, 7.726], [7.974, 6.078, 5.612], [3.136, 10.58, 16.772], [6.774, 4.021, 6.591], [9.333, 6.546, 8.354], [2.093, 1.716, 11.045], [2.059, 8.61, 8.859], [5.203, 9.334, 13.846], [5.366, 3.629, 8.672], [9.154, 6.588, 9.949], [2.837, 3.448, 9.232], [5.215, 7.636, 9.606], [8.251, 4.642, 6.391], [4.058, 5.136, 10.749], [3.05, 0.313, 13.197], [5.337, 3.753, 16.535], [6.03, 10.327, 8.796], [4.247, 4.987, 6.628], [6.721, 0.244, 10.196], [10.263, 1.562, 8.879], [2.488, 8.406, 10.407], [8.074, 7.434, 7.799], [4.642, 2.486, 6.373], [9.298, 1.867, 6.106], [9.106, 3.44, 5.669], [8.342, 0.806, 12.163], [2.879, 0.58, 6.28], [4.856, 2.833, 12.766], [9.466, 1.488, 13.182], [4.71, 0.629, 8.255], [7.489, 8.835, 5.685], [1.869, 1.096, 16.644], [4.408, 0.924, 6.665], [2.017, 6.942, 10.939], [1.865, 0.527, 12.136], [7.22, 0.104, 7.742], [2.699, 5.564, 11.571], [5.75, 8.758, 8.558], [9.016, 5.047, 7.78], [2.831, 7.26, 6.724], [4.97, 2.79, 11.067], [1.854, 9.588, 11.303], [1.318, 0.357, 6.661], [1.547, 7.996, 7.451], [1.666, 3.096, 10.338], [2.857, 5.788, 13.119], [1.549, 4.417, 11.262], [7.268, 7.373, 6.366], [4.265, 6.544, 7.048], [4.184, 0.566, 15.575], [5.257, 3.793, 7.059], [1.049, 0.831, 8.198], [4.545, 0.256, 14.018], [5.643, 7.14, 6.405], [7.098, 10.354, 6.13], [3.418, 3.166, 13.323], [4.124, 8.366, 10.569], [0.276, 7.023, 7.734], [8.238, 10.475, 10.804], [8.157, 6.425, 12.298], [0.215, 2.914, 9.625], [8.124, 0.929, 5.468], [8.027, 7.288, 10.983], [0.424, 0.788, 12.803], [0.264, 2.176, 23.849], [0.265, 7.431, 23.847], [5.517, 3.329, 24.271], [9.369, 3.083, 12.897], [5.55, 3.951, 18.528], [9.019, 8.58, 24.272], [9.016, 10.016, 22.744], [0.342, 0.812, 20.201], [8.982, 10.104, 20.652], [2.01, 8.578, 24.274], [7.264, 7.432, 23.852], [7.264, 0.926, 22.263], [3.764, 0.926, 22.261], [2.015, 4.765, 22.751], [5.515, 8.58, 24.28], [9.015, 6.138, 24.221], [5.549, 4.998, 20.516], [4.22, 2.752, 19.328], [9.026, 7.418, 20.399], [5.626, 8.974, 18.966], [3.6, 7.298, 17.128], [7.43, 0.955, 20.142], [7.387, 4.989, 18.488], [7.268, 3.653, 22.456], [3.765, 6.178, 22.266], [0.268, 6.169, 22.268], [7.346, 10.188, 18.631], [0.266, 3.643, 22.458], [3.764, 7.429, 23.852], [5.512, 0.888, 24.218], [2.014, 10.014, 22.742], [5.651, 7.568, 20.466], [0.265, 8.893, 22.449], [2.018, 6.136, 24.222], [5.516, 4.769, 22.746], [3.594, 7.97, 19.078], [3.525, 1.052, 20.059], [5.219, 8.547, 17.109], [5.514, 10.017, 22.748], [9.019, 4.767, 22.75], [7.303, 6.344, 20.117], [0.186, 7.444, 18.523], [9.344, 5.74, 15.716], [0.054, 7.119, 16.398], [5.473, 10.526, 20.491], [2.013, 3.325, 24.279], [6.967, 2.53, 19.016], [3.765, 3.652, 22.461], [10.406, 10.33, 18.566], [2.062, 5.52, 20.485], [3.938, 6.36, 20.186], [0.403, 7.771, 14.589], [9.014, 0.886, 24.216], [3.766, 8.9, 22.463], [0.264, 0.919, 22.264], [9.446, 2.494, 17.303], [9.211, 2.106, 20.199], [7.264, 6.179, 22.268], [9.295, 8.784, 16.739], [9.05, 8.785, 18.855], [9.015, 3.328, 24.276], [5.513, 6.138, 24.22], [3.864, 0.161, 18.251], [7.265, 2.182, 23.845], [0.131, 6.119, 20.055], [7.264, 8.9, 22.461], [2.014, 0.884, 24.214], [3.764, 2.178, 23.847], [8.872, 3.586, 18.91], [2.025, 10.22, 20.683], [8.939, 4.909, 20.642], [4.15, 5.557, 18.291], [5.899, 3.987, 13.296], [2.794, 8.161, 13.983], [10.237, 0.513, 16.525], [2.614, 9.045, 16.478], [-0.003, 4.736, 18.647], [4.583, 6.687, 15.419], [7.284, 7.706, 18.579], [1.758, 2.068, 19.725], [10.412, 5.644, 13.413], [7.834, 3.469, 15.537], [6.949, 8.07, 15.431], [9.077, 1.154, 14.687], [2.052, 3.645, 17.806], [1.977, 6.228, 16.407], [4.203, 4.69, 14.872], [7.617, 3.965, 11.339]]}, "run_times": ["melt and quench of 2 cells with the learned potential PET-MAD, 64 runs (161 atoms): 1,948 to 7,378 s each on 4 vCPUs (AMD EPYC, Intel Xeon).", "r²SCAN relaxation in VASP, 126 runs (161 atoms): 1,208 to 7,001 s each on 16 vCPUs (AMD EPYC, Intel Xeon).", "HSE06 single point in VASP, 4 runs (161 atoms): 1,937 to 2,268 s each on 16 vCPUs (AMD EPYC)."]}